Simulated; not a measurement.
{"formula": "Ag2FeSiS4", "space_group": "Pc", "property": "surface energy and band edges", "of": {"face": "(0 0 1)", "terminations": ["S, with AgFe at 0.21 Å, S at 0.39 Å and AgSiS at 2.11 Å beneath it as cut", "S, with AgSiS at 0.18 Å beneath it as cut"]}, "method": {"name": "r²SCAN on a slab", "program": "dft"}, "notes": ["The cut breaks 4.7 Ag–S (2.55 to 2.61 Å), 2.4 Fe–S (2.31 Å) and 2.4 Si–S (2.13 Å) bonds per nm², for the two new faces together.", "The slab's two sides differ, so its energy and stress are their means, and any pair of numbers is in the order of the terminations.", "The slab is bare and stoichiometric. A learned potential (PET-OMat) chose its cut and starting positions, from which r²SCAN relaxed it, with its middle held.", "The remaining notes are on the crystal's structure and ground state.", "r²SCAN can choose the wrong magnetic order, or give one to a crystal that really has none."], "caution": "Some of these results are doubtful; see the notes after them.", "structure": {"cell": {"a": 6.437, "b": 6.606, "c": 10.09, "beta": 129.03}, "sites": [["Ag", "2a", 0, 0.1491, 0], ["Ag", "2a", 0.2367, 0.3215, 0.7456], ["Fe", "2a", 0.7462, 0.3177, 0.2402], ["Si", "2a", 0.5014, 0.1857, 0.4941], ["S", "2a", 0.153, 0.1982, 0.4773], ["S", "2a", 0.4119, 0.3169, 0.2699], ["S", "2a", 0.6131, 0.1238, 0.0068], ["S", "2a", 0.8217, 0.3407, 0.7207]], "relaxed_in": "r²SCAN", "starting_structure": "a calculated one from the Materials Project", "slab": {"atoms": 96, "thickness_A": 23.5, "surface_cell": {"a": 6.61, "b": 12.87, "gamma": 90.0}}}, "values": {"mean_surface_energy_J_per_m2": null, "ionisation_energy_eV": null, "electron_affinity_eV": null}, "ground_state": {"method": "r²SCAN", "program": "dft", "energy_above_hull_meV_per_atom": 6, "magnetic_order": "antiferromagnetic"}, "notes_on_the_results": {"notes": ["The slab, or the cell that it's set against, may not have kept the crystal's state of spins and orbitals, since the slab has under a quarter of that cell's gap. So its figures are unreliable, and none is given as a value.", "The remaining notes are on the crystal's structure and ground state.", "Without a U, the gap in r²SCAN of a compound with moments on an open d shell can be several times too narrow."], "on_the_method": {"known_error": "None applies, since it gives no value."}}, "run_times": {"this_property": ["The learned potential PET-OMat, first guess at the structure, which DFT may not use (32 atoms): 9 s on 4 vCPUs (AMD EPYC).", "The learned potential PET-OMat, screening and relaxations of candidate slabs, 4 runs: from 1.7 min (at most 96 atoms, 1 face) to 7.6 min (at most 195 atoms, 7 faces) on 16 vCPUs (AMD EPYC), summing to 17 min.", "r²SCAN single point, 18 runs (spin-polarised): from 41 s (32 atoms, 54 k-points) to 16 min (128 atoms, 9 k-points, cell with vacuum) on 16 vCPUs (AMD EPYC), summing to 93 min.", "r²SCAN single point, 7 runs (spin-polarised, cell with vacuum): from 7.7 min (128 atoms, 9 k-points) to 78 min (128 atoms, 25 k-points) on 32 vCPUs, summing to 2.4 h.", "r²SCAN relaxation in a fixed cell, 8 runs (spin-polarised, cell with vacuum): from 2.6 min (64 atoms, 8 k-points, 5 steps) to 7.5 min (96 atoms, 9 k-points, 5 steps) on 16 vCPUs (AMD EPYC), summing to 39 min.", "r²SCAN relaxation in a fixed cell, 2 runs (96 atoms, 18 k-points, spin-polarised, cell with vacuum, 6 steps): 7.3 to 8.8 min each on 32 vCPUs (AMD EPYC).", "r²SCAN single point with band energies (128 atoms, 9 k-points, bands at 14 k-points, spin-polarised, cell with vacuum): 14 min on 32 vCPUs (AMD EPYC).", "r²SCAN single point with band energies, 3 runs (spin-polarised): from 17 s (32 atoms, 12 k-points, bands at 1 k-point) to 6.8 min (96 atoms, 9 k-points, bands at 14 k-points, cell with vacuum) on 16 vCPUs (AMD EPYC), summing to 7.7 min.", "HSE06 single point with band energies (32 atoms, 12 k-points, bands at 4 k-points, spin-polarised): 2.0 min on 32 vCPUs (AMD EPYC).", "HSE06 single point, out of memory (96 atoms, 4 k-points, spin-polarised, cell with vacuum): 24 s on 16 vCPUs (AMD EPYC).", "HSE06 single point (64 atoms, 4 k-points, spin-polarised, cell with vacuum): 2.1 h on 32 vCPUs (AMD EPYC).", "HSE06 single point, unfinished, 2 runs (64 atoms, 8 k-points, spin-polarised, cell with vacuum): 5.0 h each on 32 vCPUs (AMD EPYC).", "HSE06 single point, with its SCF unconverged (64 atoms, 8 k-points, spin-polarised, cell with vacuum): 16 min on 32 vCPUs (AMD EPYC).", "Together these used 532 vCPU-hours.", "These runs were for 5 cuts of its faces together."]}}